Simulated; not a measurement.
{"material": "amorphous Ta₀.₇Si₀.₃O₁.₄₃N₀.₆₁ on InAlAs₂", "family": "amorphous insulators on silicon, germanium and other cubic channels", "design": {"channel": "InAlAs2", "host": "Ta", "guest": "Si", "share": 0.3, "nitrogen": 0.3}, "what": "one periodic stack of amorphous Ta₀.₇Si₀.₃O₁.₄₃N₀.₆₁ and InAlAs₂(001), with two interfaces", "formula": "Al24In24Ta33As40N31O76Si14", "method": "A stack is periodic, with two abrupt interfaces on InAlAs₂(001), and has no native oxide, interlayer, hydrogen or fixed charge. Both of the channel's faces end in Al and In. The insulator has just enough extra anions to take the electrons of the faces' cut bonds. The channel is an unstrained, ordered cell of eight atoms, and not a random alloy. The insulator was melted and quenched between the faces by the learned potential PET-MAD, with every mass set to 25 u, under restraints that keep the channel whole, its back bonds free of anions, the anions apart and the film unpolarised. Then r²SCAN relaxed it for up to about eight steps at one k-point, with the channel's inner planes held, and lined up the two sides by the potentials at their atoms. The insulator's edges are medians over 6 cells of the glass alone, which PET-MAD quenched and r²SCAN relaxed. They are from PBE0 with 1/ε∞ of exact exchange, in one snapshot of PET-MAD's zero-point and 300 K vibrations. The channel's edges are HSE06's at r²SCAN's lattice, with the valence edge raised as spin–orbit coupling raises r²SCAN's. The code is our DFT code, but for the channel's lattice and spin–orbit shift and the glass's ε∞, which are VASP's.", "check_against_measurements": {"summary": "This method failed its check, against internal photoemission from one group on 12 channels and photoemission from seven groups on silicon. Between channels, a change in the insulator's conduction edge over the channel's valence edge was 0.68 eV off (root mean square), where 0.5 was allowed and predicting no change gives 0.70. A change of insulator was 0.69 eV off for electrons, against 0.64, and 0.87 for holes, against 0.92. Without silica, both were about twice as far off as predicting no change. Against internal photoemission, the conduction edges of insulators other than silica lay 0.5 eV too low on silicon, on average, and 0.5 eV too high on germanium. Barriers for holes were 0.7 eV too high on average, and Al₂O₃'s and HfO₂'s on silicon 0.9 to 2.3 eV too high. Nine of the alloy channels weren't compared, SiGe among them. The channel's gap, which the barrier for electrons subtracts, is unchecked, as are the density, the permittivity and the bonds.", "properties": {}}, "caveats": ["The potential feels no long-range field, and it sets where the ions near the interface end up, and so the interface's dipole. Melting eight pairs again in r²SCAN moved their mean barriers by up to 0.7 eV, and the standard errors leave that out.", "A stack has a gap if r²SCAN gives it over 0.3 eV at its one k-point. The others are averaged in, and the mean is unsound if they are the majority.", "By our own rule, a cell is partly crystallised if its cations' strongest Bragg peak is over half a perfect crystal's. Glassy ones have 0.15 to 0.4 of it, and some lie between.", "The hybrid's gaps of these glasses can miss those of real films by about 2 eV either way. Silica's is 9.9 eV against a measured 8.9 (Afanas'ev and Stesmans, 2000)."], "this_stack": {"electron_barrier_ev": 1.249, "hole_barrier_ev": 1.729, "r2scan_gap_at_one_k_point_ev": 1.94}, "mean_of_all_stacks": {"electron_barrier_ev": 0.884, "hole_barrier_ev": 2.088, "percent_with_a_gap": 100.0}, "partly_crystallised": false, "strongest_bragg_peak_of_the_cations": 0.139, "mean_atom_of_the_channel_faces": {"bonds_to_insulator_anions": 2.0, "bonds_to_insulator_cations": 0.062, "bonds_along_the_face": 0.0, "share_with_under_four_bonds": 0.062}, "largest_force_left_ev_angstrom": 0.114, "quench_ps": 13.8, "structure_from_learned_potential": {"lattice_angstrom": [[11.771, 0.0, 0.0], [0.0, 11.771, 0.0], [0.0, 0.0, 32.215]], "sites_fractional": [["Al", 0.984, 0.0014, 0.4529], ["In", 0.2481, 0.2612, 0.4606], ["Al", 0.9951, 0.4849, 0.4537], ["In", 0.2847, 0.7876, 0.4655], ["Al", 0.5186, 0.9825, 0.4581], ["In", 0.7735, 0.2719, 0.444], ["Al", 0.4543, 0.4819, 0.4693], ["In", 0.7951, 0.7929, 0.4592], ["As", 0.1196, 0.3734, 0.4075], ["As", 0.3885, 0.1212, 0.418], ["As", 0.1158, 0.8705, 0.4151], ["As", 0.3826, 0.6292, 0.4178], ["As", 0.5995, 0.3819, 0.4164], ["As", 0.8924, 0.1274, 0.4018], ["As", 0.6241, 0.8614, 0.4102], ["As", 0.8886, 0.6292, 0.4127], ["Al", 0.0069, 0.2553, 0.3616], ["In", 0.2495, 0.0012, 0.3687], ["Al", 0.0045, 0.7492, 0.3663], ["In", 0.2552, 0.5077, 0.3667], ["Al", 0.4975, 0.2477, 0.3684], ["In", 0.746, 0.9963, 0.3639], ["Al", 0.499, 0.7431, 0.3672], ["In", 0.7455, 0.5036, 0.3681], ["As", 0.1142, 0.125, 0.3197], ["As", 0.3858, 0.375, 0.3197], ["As", 0.1142, 0.625, 0.3197], ["As", 0.3858, 0.875, 0.3197], ["As", 0.6142, 0.125, 0.3197], ["As", 0.8858, 0.375, 0.3197], ["As", 0.6142, 0.625, 0.3197], ["As", 0.8858, 0.875, 0.3197], ["Al", 0.0, 0.0, 0.274], ["In", 0.25, 0.25, 0.274], ["Al", 0.0, 0.5, 0.274], ["In", 0.25, 0.75, 0.274], ["Al", 0.5, 0.0, 0.274], ["In", 0.75, 0.25, 0.274], ["Al", 0.5, 0.5, 0.274], ["In", 0.75, 0.75, 0.274], ["As", 0.1142, 0.375, 0.2284], ["As", 0.3858, 0.125, 0.2284], ["As", 0.1142, 0.875, 0.2284], ["As", 0.3858, 0.625, 0.2284], ["As", 0.6142, 0.375, 0.2284], ["As", 0.8858, 0.125, 0.2284], ["As", 0.6142, 0.875, 0.2284], ["As", 0.8858, 0.625, 0.2284], ["Al", 0.0, 0.25, 0.1827], ["In", 0.25, 0.0, 0.1827], ["Al", 0.0, 0.75, 0.1827], ["In", 0.25, 0.5, 0.1827], ["Al", 0.5, 0.25, 0.1827], ["In", 0.75, 0.0, 0.1827], ["Al", 0.5, 0.75, 0.1827], ["In", 0.75, 0.5, 0.1827], ["As", 0.1142, 0.125, 0.137], ["As", 0.3858, 0.375, 0.137], ["As", 0.1142, 0.625, 0.137], ["As", 0.3858, 0.875, 0.137], ["As", 0.6142, 0.125, 0.137], ["As", 0.8858, 0.375, 0.137], ["As", 0.6142, 0.625, 0.137], ["As", 0.8858, 0.875, 0.137], ["Al", 0.9944, 0.0054, 0.092], ["In", 0.2463, 0.2579, 0.0914], ["Al", 0.9966, 0.5093, 0.091], ["In", 0.2448, 0.7561, 0.0894], ["Al", 0.4919, 0.0059, 0.0912], ["In", 0.7494, 0.2513, 0.0948], ["Al", 0.501, 0.4985, 0.0913], ["In", 0.7441, 0.754, 0.0916], ["As", 0.1057, 0.3792, 0.0454], ["As", 0.3859, 0.1391, 0.0437], ["As", 0.0997, 0.8833, 0.0438], ["As", 0.3918, 0.6288, 0.0443], ["As", 0.617, 0.3688, 0.0483], ["As", 0.8863, 0.1398, 0.0479], ["As", 0.6011, 0.8772, 0.0467], ["As", 0.8911, 0.6467, 0.0446], ["Al", 0.9905, 0.2578, 0.9948], ["In", 0.2112, 0.0463, 0.0081], ["Al", 0.9509, 0.8085, 0.9933], ["In", 0.2363, 0.517, 0.0063], ["Al", 0.5292, 0.2362, 0.9964], ["In", 0.7428, 0.0116, 0.0104], ["Al", 0.4728, 0.7757, 0.9968], ["In", 0.7723, 0.4882, 0.0118], ["Ta", 0.9117, 0.5236, 0.8513], ["Si", 0.6917, 0.1406, 0.8726], ["O", 0.192, 0.3583, 0.701], ["O", 0.7401, 0.8676, 0.7], ["N", 0.6712, 0.5463, 0.9607], ["O", 0.8041, 0.6358, 0.8559], ["N", 0.0816, 0.0235, 0.8011], ["Ta", 0.3204, 0.9072, 0.93], ["O", 0.3712, 0.8162, 0.5698], ["O", 0.0569, 0.5547, 0.4949], ["O", 0.2243, 0.8306, 0.7862], ["O", 0.3482, 0.0771, 0.72], ["Ta", 0.2133, 0.8437, 0.5678], ["O", 0.1035, 0.1655, 0.9785], ["O", 0.9099, 0.2113, 0.7019], ["Ta", 0.9822, 0.07, 0.682], ["Si", 0.743, 0.7548, 0.8396], ["N", 0.1326, 0.3075, 0.5154], ["O", 0.0712, 0.7854, 0.8686], ["Ta", 0.6034, 0.6033, 0.5547], ["Ta", 0.2643, 0.386, 0.5509], ["Si", 0.4553, 0.0222, 0.7447], ["O", 0.5711, 0.1567, 0.8968], ["O", 0.2825, 0.3402, 0.6131], ["O", 0.9811, 0.4693, 0.7252], ["Ta", 0.8352, 0.8435, 0.7451], ["Si", 0.7643, 0.0516, 0.5008], ["O", 0.5966, 0.7739, 0.6522], ["O", 0.7977, 0.7039, 0.5138], ["O", 0.4754, 0.536, 0.903], ["N", 0.8623, 0.9524, 0.4853], ["Si", 0.5523, 0.8238, 0.9011], ["Ta", 0.5977, 0.397, 0.6964], ["Ta", 0.9784, 0.2719, 0.5196], ["N", 0.1753, 0.544, 0.7703], ["O", 0.9495, 0.6054, 0.5664], ["O", 0.9154, 0.3673, 0.4739], ["O", 0.6151, 0.521, 0.7994], ["Ta", 0.8225, 0.4753, 0.5872], ["O", 0.1951, 0.0085, 0.9352], ["Ta", 0.8998, 0.3684, 0.6903], ["O", 0.4446, 0.9348, 0.6676], ["O", 0.8146, 0.43, 0.6423], ["O", 0.673, 0.0544, 0.834], ["N", 0.8315, 0.8562, 0.8598], ["Si", 0.8536, 0.3356, 0.9344], ["O", 0.0914, 0.7032, 0.7059], ["Ta", 0.6008, 0.9309, 0.6727], ["N", 0.1351, 0.0881, 0.6802], ["O", 0.8689, 0.8217, 0.5819], ["N", 0.8653, 0.9256, 0.9733], ["O", 0.8395, 0.4222, 0.8127], ["O", 0.9399, 0.2237, 0.9383], ["N", 0.4857, 0.1108, 0.7853], ["Ta", 0.166, 0.421, 0.6386], ["Ta", 0.1248, 0.6045, 0.5439], ["O", 0.3552, 0.6776, 0.7492], ["N", 0.237, 0.8619, 0.7087], ["N", 0.5418, 0.7438, 0.9473], ["Ta", 0.5374, 0.5744, 0.8483], ["Ta", 0.0653, 0.1149, 0.9172], ["O", 0.273, 0.5433, 0.5316], ["O", 0.5131, 0.3279, 0.8217], ["N", 0.5507, 0.1762, 0.5729], ["Ta", 0.9889, 0.8939, 0.8434], ["O", 0.7183, 0.3239, 0.9394], ["N", 0.1845, 0.7527, 0.5204], ["N", 0.5455, 0.5436, 0.694], ["O", 0.4243, 0.0377, 0.9396], ["O", 0.3194, 0.2236, 0.5428], ["O", 0.055, 0.3004, 0.7838], ["O", 0.516, 0.9714, 0.5626], ["O", 0.4335, 0.3957, 0.5619], ["O", 0.7404, 0.2579, 0.8563], ["O", 0.1465, 0.7118, 0.5999], ["Ta", 0.5885, 0.4329, 0.9272], ["Si", 0.3175, 0.8116, 0.7498], ["Ta", 0.098, 0.9086, 0.7572], ["O", 0.3532, 0.8593, 0.9841], ["Ta", 0.1154, 0.6725, 0.9161], ["O", 0.2053, 0.8869, 0.6314], ["O", 0.9263, 0.3632, 0.5616], ["N", 0.9783, 0.9965, 0.894], ["N", 0.2646, 0.2466, 0.7901], ["Si", 0.8459, 0.699, 0.5598], ["O", 0.7404, 0.7765, 0.7903], ["O", 0.8962, 0.3796, 0.9818], ["O", 0.7744, 0.7529, 0.9341], ["N", 0.9694, 0.9401, 0.7158], ["O", 0.7796, 0.0902, 0.9069], ["O", 0.1884, 0.566, 0.9497], ["O", 0.491, 0.3327, 0.9582], ["Ta", 0.4304, 0.2633, 0.7804], ["Ta", 0.8112, 0.9315, 0.9162], ["N", 0.1226, 0.1962, 0.8721], ["N", 0.6858, 0.4209, 0.5628], ["O", 0.7945, 0.9958, 0.7677], ["O", 0.0494, 0.5632, 0.8805], ["O", 0.3533, 0.4348, 0.7637], ["O", 0.3515, 0.3871, 0.4859], ["O", 0.3562, 0.7093, 0.6606], ["Ta", 0.8982, 0.9759, 0.5745], ["O", 0.0159, 0.733, 0.954], ["Si", 0.668, 0.6797, 0.9456], ["O", 0.243, 0.7724, 0.9159], ["O", 0.7498, 0.391, 0.7155], ["N", 0.4285, 0.889, 0.4903], ["Ta", 0.1991, 0.736, 0.6623], ["O", 0.6061, 0.1145, 0.9771], ["O", 0.5044, 0.306, 0.729], ["O", 0.9779, 0.5922, 0.8044], ["N", 0.1337, 0.466, 0.5818], ["O", 0.0833, 0.0765, 0.4845], ["N", 0.6318, 0.9384, 0.9172], ["N", 0.3362, 0.0991, 0.6234], ["N", 0.7486, 0.6248, 0.5878], ["O", 0.427, 0.8671, 0.8871], ["N", 0.238, 0.0087, 0.548], ["O", 0.5752, 0.7613, 0.5429], ["Si", 0.3195, 0.5673, 0.7773], ["O", 0.0459, 0.9245, 0.5517], ["Ta", 0.0143, 0.6176, 0.7486], ["Ta", 0.5022, 0.648, 0.652], ["N", 0.6081, 0.7312, 0.8631], ["O", 0.6959, 0.2431, 0.776], ["Ta", 0.1281, 0.1809, 0.8135], ["O", 0.5451, 0.5464, 0.5041], ["O", 0.8894, 0.4189, 0.8978], ["O", 0.9193, 0.0254, 0.6282], ["O", 0.8245, 0.1798, 0.4991], ["Ta", 0.5591, 0.3356, 0.5848], ["Si", 0.1062, 0.0433, 0.5327], ["O", 0.39, 0.5839, 0.8215], ["Ta", 0.6864, 0.3748, 0.8183], ["Ta", 0.2808, 0.0093, 0.67], ["O", 0.8772, 0.6859, 0.7301], ["O", 0.001, 0.123, 0.5544], ["Ta", 0.1863, 0.3812, 0.7566], ["O", 0.1954, 0.5656, 0.6585], ["O", 0.4289, 0.8901, 0.7576], ["N", 0.7504, 0.0319, 0.5547], ["O", 0.6376, 0.0524, 0.4812], ["N", 0.508, 0.5781, 0.5994], ["O", 0.5792, 0.3333, 0.6435], ["O", 0.0166, 0.359, 0.6497], ["Si", 0.4736, 0.8518, 0.5378], ["Ta", 0.666, 0.0892, 0.7762], ["N", 0.9883, 0.8168, 0.7846], ["Si", 0.6238, 0.0544, 0.5795], ["O", 0.6516, 0.0216, 0.6277], ["Ta", 0.3759, 0.0983, 0.5692], ["Si", 0.5577, 0.0587, 0.9319], ["N", 0.6452, 0.4513, 0.871], ["N", 0.5902, 0.0253, 0.7237]]}, "structure_after_r2scan": {"lattice_angstrom": [[11.771, 0.0, 0.0], [0.0, 11.771, 0.0], [0.0, 0.0, 32.215]], "sites_fractional": [["Al", 0.9779, 0.994, 0.4517], ["In", 0.249, 0.252, 0.4589], ["Al", 0.998, 0.473, 0.4517], ["In", 0.2826, 0.7802, 0.4647], ["Al", 0.5165, 0.974, 0.4579], ["In", 0.7694, 0.2646, 0.4445], ["Al", 0.4565, 0.4724, 0.4675], ["In", 0.7905, 0.7817, 0.4588], ["As", 0.1232, 0.3662, 0.4057], ["As", 0.3892, 0.1152, 0.4173], ["As", 0.1143, 0.8656, 0.4149], ["As", 0.3841, 0.6246, 0.4172], ["As", 0.5996, 0.3759, 0.4153], ["As", 0.8887, 0.124, 0.4012], ["As", 0.6232, 0.8547, 0.4097], ["As", 0.8902, 0.6233, 0.4126], ["Al", 0.0045, 0.2523, 0.3614], ["In", 0.2472, 0.9983, 0.3686], ["Al", 0.0028, 0.7465, 0.3659], ["In", 0.2545, 0.5067, 0.3664], ["Al", 0.4962, 0.2441, 0.3676], ["In", 0.7427, 0.9925, 0.3639], ["Al", 0.4966, 0.7408, 0.3667], ["In", 0.7445, 0.5014, 0.3682], ["As", 0.1142, 0.125, 0.3197], ["As", 0.3858, 0.375, 0.3197], ["As", 0.1142, 0.625, 0.3197], ["As", 0.3858, 0.875, 0.3197], ["As", 0.6142, 0.125, 0.3197], ["As", 0.8858, 0.375, 0.3197], ["As", 0.6142, 0.625, 0.3197], ["As", 0.8858, 0.875, 0.3197], ["Al", 0.0, 0.0, 0.274], ["In", 0.25, 0.25, 0.274], ["Al", 0.0, 0.5, 0.274], ["In", 0.25, 0.75, 0.274], ["Al", 0.5, 0.0, 0.274], ["In", 0.75, 0.25, 0.274], ["Al", 0.5, 0.5, 0.274], ["In", 0.75, 0.75, 0.274], ["As", 0.1142, 0.375, 0.2284], ["As", 0.3858, 0.125, 0.2284], ["As", 0.1142, 0.875, 0.2284], ["As", 0.3858, 0.625, 0.2284], ["As", 0.6142, 0.375, 0.2284], ["As", 0.8858, 0.125, 0.2284], ["As", 0.6142, 0.875, 0.2284], ["As", 0.8858, 0.625, 0.2284], ["Al", 0.0, 0.25, 0.1827], ["In", 0.25, 0.0, 0.1827], ["Al", 0.0, 0.75, 0.1827], ["In", 0.25, 0.5, 0.1827], ["Al", 0.5, 0.25, 0.1827], ["In", 0.75, 0.0, 0.1827], ["Al", 0.5, 0.75, 0.1827], ["In", 0.75, 0.5, 0.1827], ["As", 0.1142, 0.125, 0.137], ["As", 0.3858, 0.375, 0.137], ["As", 0.1142, 0.625, 0.137], ["As", 0.3858, 0.875, 0.137], ["As", 0.6142, 0.125, 0.137], ["As", 0.8858, 0.375, 0.137], ["As", 0.6142, 0.625, 0.137], ["As", 0.8858, 0.875, 0.137], ["Al", 0.996, 0.0033, 0.0913], ["In", 0.2474, 0.2556, 0.0914], ["Al", 0.9977, 0.5065, 0.0908], ["In", 0.2463, 0.7534, 0.0893], ["Al", 0.4937, 0.0034, 0.091], ["In", 0.7506, 0.2498, 0.0943], ["Al", 0.5028, 0.496, 0.0912], ["In", 0.7457, 0.7516, 0.0913], ["As", 0.1027, 0.3718, 0.0449], ["As", 0.3852, 0.135, 0.0433], ["As", 0.1012, 0.8791, 0.0431], ["As", 0.3907, 0.6227, 0.0439], ["As", 0.6154, 0.364, 0.0472], ["As", 0.8857, 0.1359, 0.0469], ["As", 0.5993, 0.8716, 0.046], ["As", 0.891, 0.6416, 0.0437], ["Al", 0.9887, 0.2506, 0.9929], ["In", 0.2133, 0.0409, 0.0062], ["Al", 0.953, 0.8023, 0.993], ["In", 0.2366, 0.5071, 0.0058], ["Al", 0.5275, 0.2283, 0.9958], ["In", 0.7422, 0.0057, 0.0097], ["Al", 0.4708, 0.7678, 0.9963], ["In", 0.7723, 0.4818, 0.0102], ["Ta", 0.9107, 0.5132, 0.8492], ["Si", 0.6871, 0.1293, 0.8722], ["O", 0.1959, 0.3373, 0.6988], ["O", 0.7347, 0.8453, 0.6991], ["N", 0.671, 0.536, 0.9586], ["O", 0.8036, 0.6248, 0.8543], ["N", 0.0807, 0.0066, 0.8009], ["Ta", 0.317, 0.8947, 0.9293], ["O", 0.366, 0.8082, 0.569], ["O", 0.0632, 0.5419, 0.492], ["O", 0.2149, 0.8037, 0.7834], ["O", 0.3446, 0.0536, 0.7185], ["Ta", 0.2075, 0.8309, 0.5666], ["O", 0.1027, 0.1591, 0.9773], ["O", 0.8987, 0.1831, 0.698], ["Ta", 0.9768, 0.0433, 0.6805], ["Si", 0.7399, 0.7442, 0.8399], ["N", 0.1358, 0.2924, 0.5129], ["O", 0.0702, 0.7809, 0.869], ["Ta", 0.6044, 0.5902, 0.5533], ["Ta", 0.2664, 0.3718, 0.55], ["Si", 0.4501, 0.9995, 0.7445], ["O", 0.5655, 0.1453, 0.8957], ["O", 0.2869, 0.3302, 0.6111], ["O", 0.9794, 0.4403, 0.7213], ["Ta", 0.8296, 0.8244, 0.7444], ["Si", 0.7605, 0.0414, 0.5003], ["O", 0.5909, 0.7523, 0.6515], ["O", 0.7839, 0.6869, 0.5126], ["O", 0.4725, 0.5254, 0.9027], ["N", 0.8582, 0.9418, 0.4844], ["Si", 0.5483, 0.8127, 0.9006], ["Ta", 0.5913, 0.3741, 0.6953], ["Ta", 0.9811, 0.2556, 0.5164], ["N", 0.1725, 0.5214, 0.767], ["O", 0.9465, 0.5869, 0.5609], ["O", 0.9191, 0.3536, 0.4711], ["O", 0.6074, 0.5055, 0.7982], ["Ta", 0.824, 0.456, 0.5834], ["O", 0.1905, 0.9955, 0.9348], ["Ta", 0.8954, 0.3401, 0.6861], ["O", 0.4402, 0.9128, 0.6651], ["O", 0.819, 0.4052, 0.6378], ["O", 0.6706, 0.0421, 0.8335], ["N", 0.8265, 0.8468, 0.8601], ["Si", 0.8519, 0.3264, 0.9326], ["O", 0.0878, 0.6885, 0.7074], ["Ta", 0.5958, 0.9107, 0.6717], ["N", 0.1296, 0.064, 0.6801], ["O", 0.8694, 0.8042, 0.5778], ["N", 0.8632, 0.9164, 0.9731], ["O", 0.8327, 0.4121, 0.8114], ["O", 0.9378, 0.2147, 0.9368], ["N", 0.4818, 0.0885, 0.7848], ["Ta", 0.1618, 0.4012, 0.6364], ["Ta", 0.1256, 0.5893, 0.5423], ["O", 0.3525, 0.6548, 0.7474], ["N", 0.2389, 0.8381, 0.7053], ["N", 0.5385, 0.7332, 0.9469], ["Ta", 0.5322, 0.5617, 0.8478], ["Ta", 0.0635, 0.1054, 0.9167], ["O", 0.2747, 0.5301, 0.5323], ["O", 0.5104, 0.3077, 0.8208], ["N", 0.5498, 0.1629, 0.5715], ["Ta", 0.9845, 0.8873, 0.8442], ["O", 0.7165, 0.3136, 0.9378], ["N", 0.1843, 0.7382, 0.519], ["N", 0.5373, 0.5207, 0.6918], ["O", 0.4195, 0.0261, 0.9391], ["O", 0.3212, 0.2087, 0.5419], ["O", 0.0539, 0.2791, 0.7817], ["O", 0.5158, 0.9581, 0.5622], ["O", 0.4363, 0.3804, 0.5574], ["O", 0.7374, 0.2451, 0.8549], ["O", 0.1385, 0.696, 0.597], ["Ta", 0.5859, 0.4215, 0.9265], ["Si", 0.3118, 0.7882, 0.7479], ["Ta", 0.0885, 0.8876, 0.7581], ["O", 0.3496, 0.8483, 0.9835], ["Ta", 0.1131, 0.6624, 0.9154], ["O", 0.1969, 0.8693, 0.63], ["O", 0.9282, 0.3449, 0.5583], ["N", 0.9703, 0.9911, 0.8938], ["N", 0.263, 0.2229, 0.7886], ["Si", 0.8424, 0.6806, 0.5575], ["O", 0.7345, 0.763, 0.7903], ["O", 0.8951, 0.3727, 0.9796], ["O", 0.7701, 0.745, 0.9331], ["N", 0.9642, 0.9127, 0.7145], ["O", 0.7732, 0.0798, 0.9071], ["O", 0.181, 0.5544, 0.9496], ["O", 0.4878, 0.3223, 0.9572], ["Ta", 0.4287, 0.2425, 0.7797], ["Ta", 0.8058, 0.9208, 0.9164], ["N", 0.1253, 0.1837, 0.8719], ["N", 0.6878, 0.4021, 0.5589], ["O", 0.7883, 0.9808, 0.7651], ["O", 0.048, 0.5561, 0.8782], ["O", 0.3503, 0.4133, 0.7644], ["O", 0.3515, 0.3787, 0.4832], ["O", 0.3448, 0.6795, 0.6555], ["Ta", 0.8968, 0.9591, 0.5714], ["O", 0.0141, 0.726, 0.953], ["Si", 0.665, 0.6699, 0.9445], ["O", 0.2442, 0.7567, 0.9152], ["O", 0.7471, 0.3709, 0.7108], ["N", 0.4277, 0.8797, 0.4898], ["Ta", 0.1915, 0.7171, 0.6608], ["O", 0.6017, 0.1056, 0.9762], ["O", 0.4953, 0.2819, 0.7268], ["O", 0.9771, 0.5767, 0.801], ["N", 0.1307, 0.448, 0.58], ["O", 0.0758, 0.0704, 0.4833], ["N", 0.6267, 0.9281, 0.9169], ["N", 0.3317, 0.0803, 0.6222], ["N", 0.7492, 0.6064, 0.5865], ["O", 0.4236, 0.8558, 0.8862], ["N", 0.2339, 0.9956, 0.5457], ["O", 0.5686, 0.7474, 0.5436], ["Si", 0.3158, 0.5464, 0.7765], ["O", 0.0435, 0.909, 0.5468], ["Ta", 0.0117, 0.5866, 0.7445], ["Ta", 0.4963, 0.627, 0.6504], ["N", 0.6055, 0.7189, 0.8631], ["O", 0.6902, 0.2276, 0.7746], ["Ta", 0.1258, 0.1639, 0.8132], ["O", 0.5489, 0.536, 0.5018], ["O", 0.8879, 0.4077, 0.8954], ["O", 0.9201, 0.9991, 0.6259], ["O", 0.8221, 0.1687, 0.4982], ["Ta", 0.5592, 0.3225, 0.5828], ["Si", 0.1028, 0.031, 0.531], ["O", 0.3838, 0.5678, 0.8209], ["Ta", 0.6814, 0.3613, 0.817], ["Ta", 0.2769, 0.9888, 0.6689], ["O", 0.8779, 0.6678, 0.7306], ["O", 0.9989, 0.1081, 0.5538], ["Ta", 0.1852, 0.3583, 0.7543], ["O", 0.1717, 0.5475, 0.6576], ["O", 0.421, 0.8683, 0.7579], ["N", 0.7475, 0.0181, 0.5537], ["O", 0.6348, 0.0454, 0.48], ["N", 0.5113, 0.5553, 0.5982], ["O", 0.578, 0.3169, 0.6417], ["O", 0.0187, 0.3267, 0.6477], ["Si", 0.4706, 0.8406, 0.5374], ["Ta", 0.6612, 0.0725, 0.7757], ["N", 0.975, 0.8106, 0.7872], ["Si", 0.6224, 0.0412, 0.5795], ["O", 0.6484, 0.005, 0.6276], ["Ta", 0.3722, 0.0811, 0.568], ["Si", 0.5528, 0.0486, 0.9315], ["N", 0.6384, 0.4383, 0.8696], ["N", 0.5838, 0.0024, 0.723]]}, "definitions": "The barrier for holes is the channel's valence edge less the insulator's, and that for electrons is the insulator's conduction edge less the channel's. By our own rule, the glass's valence edge passes over one filled level for every 20 anions, which in oxides usually puts it 0.2 to 0.7 eV under the highest, and with nitrogen can put it further. Its conduction edge passes over up to as many empty levels that are spread over fewer than ten atoms.", "run_times": ["r²SCAN and HSE06 on the channel's crystal in our DFT code (8 atoms): 322 s on 16 vCPUs (Intel Xeon).", "melt, quench and vibrations of the glass with PET-MAD, 6 runs (104 atoms): 2,142 to 2,829 s each on 4 vCPUs (AMD EPYC).", "r²SCAN relaxation of the glass in our DFT code, 6 runs (104 atoms): 184 to 1,040 s each on 16 vCPUs (AMD EPYC, Intel Xeon).", "levels of the glass in our DFT code, once with HSE06 and twice with dielectric-dependent PBE0, 6 runs (104 atoms): 223 to 390 s each on 16 vCPUs (AMD EPYC, Intel Xeon).", "melt and quench of the insulator on the channel with PET-MAD, 10 runs (242 atoms): 664 to 1,554 s each on 16 vCPUs (AMD EPYC, Intel Xeon).", "r²SCAN relaxation of the stack in our DFT code, 10 runs (242 atoms): 220 to 844 s each on 16 vCPUs (AMD EPYC, Intel Xeon)."]}